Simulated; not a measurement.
{"series": "ZrO2 with n Ge on cation sites, in a cell of 32 formula units, as a (001) film at +2% strain", "what_changes": "the number n", "about": "These values are gathered from the members' own records, and the series may have further members that aren't given here. A pair of members is compared in the methods that have both. The methods disagree on it if two put it in opposite orders, each by more than any stated margin, and it's otherwise too close to tell if one is within that margin. Signs are counted likewise. A percentage is null where the mean size is within the margin. Agreement between methods doesn't show that they're right.", "quantities": [{"quantity": "the monoclinic (P2₁/c) phase's energy over that of the polar phase in the film's named orientation, in meV per formula unit", "methods_and_checks": ["DFT, from structures that the learned potential PET-MAD proposed. Each semilocal functional has its own relaxations, and any other method is a single point on those of r²SCAN+rVV10. A film is a bulk cell, strained from its own composition's stress-free polar phase. This phase takes its lowest orientation on that plane in r²SCAN+rVV10, while the polar one that it's set against isn't turned. The other methods mostly keep that orientation, which needn't be their lowest. The nearest checks against measurements follow, for r²SCAN+rVV10. The tetragonal phase's energy over the monoclinic's at 0 K, against the heats of that change in hot HfO2 and ZrO2: 28% too high on 2 values (mark 30%); the change is 98% off. This missed our marks. Whether the dopants with which one lab found a high remanent polarisation (Y, La, Sr, Ba, Nd, Sm and Er) favour polar over monoclinic HfO2, at 6.25%, more than those with a low one (Al, Ga, In, Mg, Co and Ni): 42 of 42 pairs go the right way. This met our marks. The order within either group wasn't tested. Which way HfO2's phases move with more Y, Sr, Ba, Mg or Ce, against experiment: 5 of 6 go the right way. This met our marks. The wrong one is Mg's."], "members": [{"member": "n = 0 (Zr32O64)", "r²SCAN+rVV10": -64.8, "r²SCAN": -81.5, "PBEsol": -83.5, "LDA": -71.6, "HSE06": -100.4, "RPA@r²SCAN": -81.3}, {"member": "n = 2 (Zr30Ge2O64)", "note": "The polar phase isn't kept in r²SCAN.", "r²SCAN+rVV10": -55.3, "PBEsol": -71.7, "LDA": -63.5, "HSE06": -81.6}], "agreement": {"margin": 2.0, "all methods": {"on_each_member's_sign": {"agree": 2, "disagree": 0}, "on_each_pair's_order": {"agree": 1, "disagree": 0}}, "PBEsol against r²SCAN+rVV10": {"on_each_member's_sign": {"agree": 2, "disagree": 0}, "on_each_pair's_order": {"agree": 1, "disagree": 0}, "mean_difference": -17.6, "mean_absolute_difference_as_percent_of_the_mean_size": 29.2, "mean_absolute_difference_in_changes_between_members_as_percent_of_their_mean_size": 24.2}, "LDA against r²SCAN+rVV10": {"on_each_member's_sign": {"agree": 2, "disagree": 0}, "on_each_pair's_order": {"agree": 1, "disagree": 0}, "mean_difference": -7.5, "mean_absolute_difference_as_percent_of_the_mean_size": 12.5, "mean_absolute_difference_in_changes_between_members_as_percent_of_their_mean_size": 14.7}, "HSE06 against r²SCAN+rVV10": {"on_each_member's_sign": {"agree": 2, "disagree": 0}, "on_each_pair's_order": {"agree": 1, "disagree": 0}, "mean_difference": -31.0, "mean_absolute_difference_as_percent_of_the_mean_size": 51.5, "mean_absolute_difference_in_changes_between_members_as_percent_of_their_mean_size": 97.9}}}, {"quantity": "the tetragonal (P4₂/nmc) phase's energy over that of the polar phase in the film's named orientation, in meV per formula unit", "methods_and_checks": ["DFT, from structures that the learned potential PET-MAD proposed. Each semilocal functional has its own relaxations, and any other method is a single point on those of r²SCAN+rVV10. A film is a bulk cell, strained from its own composition's stress-free polar phase. This phase takes its lowest orientation on that plane in r²SCAN+rVV10, while the polar one that it's set against isn't turned. The other methods mostly keep that orientation, which needn't be their lowest. The nearest checks against measurements follow, for r²SCAN+rVV10. The tetragonal phase's energy over the monoclinic's at 0 K, against the heats of that change in hot HfO2 and ZrO2: 28% too high on 2 values (mark 30%); the change is 98% off. This missed our marks. Whether the dopants with which one lab found a high remanent polarisation (Y, La, Sr, Ba, Nd, Sm and Er) favour polar over monoclinic HfO2, at 6.25%, more than those with a low one (Al, Ga, In, Mg, Co and Ni): 42 of 42 pairs go the right way. This met our marks. The order within either group wasn't tested. Which way HfO2's phases move with more Y, Sr, Ba, Mg or Ce, against experiment: 5 of 6 go the right way. This met our marks. The wrong one is Mg's."], "members": [{"member": "n = 0 (Zr32O64)", "note": "Its own record lists a doubt. The cell that is listed as tetragonal is so only on average. It has distorted with the cell's own period, and only 0% of the Hf and Zr that could have eight bonds keep them. An undistorted tetragonal phase would lie higher. In PBEsol, the tetragonal phase distorted past our own limits for counting it as that phase. The single point of the tetragonal phase gave no value in RPA.", "r²SCAN+rVV10": -13.9, "r²SCAN": -30.3, "LDA": -19.2, "HSE06": -47.5}, {"member": "n = 2 (Zr30Ge2O64)", "note": "The polar phase isn't kept in r²SCAN. Its own record lists a doubt. The cell that is listed as tetragonal is so only on average. It has distorted with the cell's own period, and only 7% of the Hf and Zr that could have eight bonds keep them. An undistorted tetragonal phase would lie higher.", "r²SCAN+rVV10": -15.2, "PBEsol": -17.2, "LDA": -15.0, "HSE06": -22.8}], "agreement": {"margin": 2.0, "all methods": {"on_each_member's_sign": {"agree": 2, "disagree": 0}, "on_each_pair's_order": {"agree": 0, "disagree": 0, "too_close_to_tell": 1}}, "LDA against r²SCAN+rVV10": {"on_each_member's_sign": {"agree": 2, "disagree": 0}, "on_each_pair's_order": {"agree": 0, "disagree": 0, "too_close_to_tell": 1}, "mean_difference": -2.55, "mean_absolute_difference_as_percent_of_the_mean_size": 18.9, "mean_absolute_difference_in_changes_between_members_as_percent_of_their_mean_size": null}, "HSE06 against r²SCAN+rVV10": {"on_each_member's_sign": {"agree": 2, "disagree": 0}, "on_each_pair's_order": {"agree": 0, "disagree": 0, "too_close_to_tell": 1}, "mean_difference": -20.6, "mean_absolute_difference_as_percent_of_the_mean_size": 141.6, "mean_absolute_difference_in_changes_between_members_as_percent_of_their_mean_size": null}}}, {"quantity": "the best-oriented polar phase's energy over that of the polar phase in the film's named orientation, in meV per formula unit", "methods_and_checks": ["DFT, from structures that the learned potential PET-MAD proposed. Each semilocal functional has its own relaxations, and any other method is a single point on those of r²SCAN+rVV10. A film is a bulk cell, strained from its own composition's stress-free polar phase. This phase takes its lowest orientation on that plane in r²SCAN+rVV10, while the polar one that it's set against isn't turned. The other methods mostly keep that orientation, which needn't be their lowest. The nearest checks against measurements follow, for r²SCAN+rVV10. The tetragonal phase's energy over the monoclinic's at 0 K, against the heats of that change in hot HfO2 and ZrO2: 28% too high on 2 values (mark 30%); the change is 98% off. This missed our marks. Whether the dopants with which one lab found a high remanent polarisation (Y, La, Sr, Ba, Nd, Sm and Er) favour polar over monoclinic HfO2, at 6.25%, more than those with a low one (Al, Ga, In, Mg, Co and Ni): 42 of 42 pairs go the right way. This met our marks. The order within either group wasn't tested. Which way HfO2's phases move with more Y, Sr, Ba, Mg or Ce, against experiment: 5 of 6 go the right way. This met our marks. The wrong one is Mg's."], "members": [{"member": "n = 0 (Zr32O64)", "r²SCAN+rVV10": -11.3, "r²SCAN": -11.4, "PBEsol": -10.3, "LDA": -9.6, "HSE06": -12.4, "RPA@r²SCAN": -14.8}, {"member": "n = 2 (Zr30Ge2O64)", "note": "The polar phase isn't kept in r²SCAN.", "r²SCAN+rVV10": -11.0, "PBEsol": -9.8, "LDA": -9.5, "HSE06": -12.7}], "agreement": {"margin": 2.0, "all methods": {"on_each_member's_sign": {"agree": 2, "disagree": 0}, "on_each_pair's_order": {"agree": 0, "disagree": 0, "too_close_to_tell": 1}}, "PBEsol against r²SCAN+rVV10": {"on_each_member's_sign": {"agree": 2, "disagree": 0}, "on_each_pair's_order": {"agree": 0, "disagree": 0, "too_close_to_tell": 1}, "mean_difference": 1.1, "mean_absolute_difference_as_percent_of_the_mean_size": 9.9, "mean_absolute_difference_in_changes_between_members_as_percent_of_their_mean_size": null}, "LDA against r²SCAN+rVV10": {"on_each_member's_sign": {"agree": 2, "disagree": 0}, "on_each_pair's_order": {"agree": 0, "disagree": 0, "too_close_to_tell": 1}, "mean_difference": 1.6, "mean_absolute_difference_as_percent_of_the_mean_size": 14.3, "mean_absolute_difference_in_changes_between_members_as_percent_of_their_mean_size": null}, "HSE06 against r²SCAN+rVV10": {"on_each_member's_sign": {"agree": 2, "disagree": 0}, "on_each_pair's_order": {"agree": 0, "disagree": 0, "too_close_to_tell": 1}, "mean_difference": -1.4, "mean_absolute_difference_as_percent_of_the_mean_size": 12.6, "mean_absolute_difference_in_changes_between_members_as_percent_of_their_mean_size": null}}}, {"quantity": "the polar phase's gap, in eV", "methods_and_checks": ["DFT, from structures that the learned potential PET-MAD proposed. Each semilocal functional has its own relaxations, and any other method is a single point on those of r²SCAN+rVV10. A film is a bulk cell, strained from its own composition's stress-free polar phase. The gap counts a defect's level. The nearest checks against measurements follow. The HSE06 gap, against a film of Hf0.5Zr0.5O2: 6% too high on 1 value (mark 10%). This met our marks."], "members": [{"member": "n = 0 (Zr32O64)", "r²SCAN+rVV10": 4.4, "r²SCAN": 4.44, "PBEsol": 3.88, "LDA": 3.87, "HSE06": 5.52, "G₀W₀@r²SCAN": 5.74}, {"member": "n = 2 (Zr30Ge2O64)", "note": "The polar phase isn't kept in r²SCAN.", "r²SCAN+rVV10": 4.37, "PBEsol": 3.74, "LDA": 3.75, "HSE06": 5.5}], "agreement": {"margin": 0.03, "all methods": {"on_each_member's_sign": {"agree": 2, "disagree": 0}, "on_each_pair's_order": {"agree": 0, "disagree": 0, "too_close_to_tell": 1}}, "PBEsol against r²SCAN+rVV10": {"on_each_member's_sign": {"agree": 2, "disagree": 0}, "on_each_pair's_order": {"agree": 0, "disagree": 0, "too_close_to_tell": 1}, "mean_difference": -0.575, "mean_absolute_difference_as_percent_of_the_mean_size": 13.1, "mean_absolute_difference_in_changes_between_members_as_percent_of_their_mean_size": 366.7}, "LDA against r²SCAN+rVV10": {"on_each_member's_sign": {"agree": 2, "disagree": 0}, "on_each_pair's_order": {"agree": 0, "disagree": 0, "too_close_to_tell": 1}, "mean_difference": -0.575, "mean_absolute_difference_as_percent_of_the_mean_size": 13.1, "mean_absolute_difference_in_changes_between_members_as_percent_of_their_mean_size": 300.0}, "HSE06 against r²SCAN+rVV10": {"on_each_member's_sign": {"agree": 2, "disagree": 0}, "on_each_pair's_order": {"agree": 0, "disagree": 0, "too_close_to_tell": 1}, "mean_difference": 1.12, "mean_absolute_difference_as_percent_of_the_mean_size": 25.7, "mean_absolute_difference_in_changes_between_members_as_percent_of_their_mean_size": 33.3}}}, {"quantity": "the barrier to uniform reversal by the tetragonal structure, in meV per formula unit", "methods_and_checks": ["DFT, from structures that the learned potential PET-MAD proposed. Each semilocal functional has its own relaxations, and any other method is a single point on those of r²SCAN+rVV10. A film is a bulk cell, strained from its own composition's stress-free polar phase. A barrier is its top over the starting state, so it leaves out the larger climb from any lower structure on the way. Barriers have no measured values. The nearest checks against measurements follow, for r²SCAN+rVV10. The steepest slope of a uniform reversal's energy against its polarisation, on the route where it's least, against the coercive fields along c of (111) HfO2 films with Ce, Y or Zr: 7.7 times as large on 5 values (mark 50%). This missed our marks. Films switch by nuclei and moving walls."], "members": [{"member": "n = 0 (Zr32O64)", "note": "Its own record lists a doubt. In r²SCAN the band by the tetragonal structure falls into another phase, and has its top between two forms of that, so its top (31.4 meV per formula unit) isn't counted as this route's barrier. In PBEsol the band by the tetragonal structure falls into another phase, and has its top between two forms of that, so its top (40.5 meV per formula unit) isn't counted as this route's barrier.", "r²SCAN+rVV10": 40.3, "LDA": 45.2, "HSE06": 41.1, "RPA@r²SCAN": 47.7}, {"member": "n = 2 (Zr30Ge2O64)", "note": "The polar phase isn't kept in r²SCAN. Its own record lists a doubt. In r²SCAN+rVV10 the band by the tetragonal structure passes through a structure 48 meV per formula unit below both polar states. The barrier that is given counts from the start, and the climb out of that structure is larger. On the route by the tetragonal structure none of HSE06's inner points lies above the end, so it's given no barrier.", "r²SCAN+rVV10": 12.0, "PBEsol": 10.9, "LDA": 15.4}], "agreement": {"margin": 2.0, "all methods": {"on_each_member's_sign": {"agree": 2, "disagree": 0}, "on_each_pair's_order": {"agree": 1, "disagree": 0}}, "LDA against r²SCAN+rVV10": {"on_each_member's_sign": {"agree": 2, "disagree": 0}, "on_each_pair's_order": {"agree": 1, "disagree": 0}, "mean_difference": 4.15, "mean_absolute_difference_as_percent_of_the_mean_size": 15.9, "mean_absolute_difference_in_changes_between_members_as_percent_of_their_mean_size": 5.3}}}, {"quantity": "the barrier to uniform reversal across the cation planes, in meV per formula unit", "methods_and_checks": ["DFT, from structures that the learned potential PET-MAD proposed. Each semilocal functional has its own relaxations, and any other method is a single point on those of r²SCAN+rVV10. A film is a bulk cell, strained from its own composition's stress-free polar phase. A barrier is its top over the starting state, so it leaves out the larger climb from any lower structure on the way. Barriers have no measured values. The nearest checks against measurements follow, for r²SCAN+rVV10. The steepest slope of a uniform reversal's energy against its polarisation, on the route where it's least, against the coercive fields along c of (111) HfO2 films with Ce, Y or Zr: 7.7 times as large on 5 values (mark 50%). This missed our marks. Films switch by nuclei and moving walls."], "members": [{"member": "n = 0 (Zr32O64)", "r²SCAN+rVV10": 137.0, "r²SCAN": 157.2, "PBEsol": 140.4, "LDA": 126.2, "HSE06": 180.5, "RPA@r²SCAN": 146.0}, {"member": "n = 2 (Zr30Ge2O64)", "note": "The polar phase isn't kept in r²SCAN.", "r²SCAN+rVV10": 186.6, "PBEsol": 179.4, "LDA": 157.5, "HSE06": 240.5}], "agreement": {"margin": 2.0, "all methods": {"on_each_member's_sign": {"agree": 2, "disagree": 0}, "on_each_pair's_order": {"agree": 1, "disagree": 0}}, "PBEsol against r²SCAN+rVV10": {"on_each_member's_sign": {"agree": 2, "disagree": 0}, "on_each_pair's_order": {"agree": 1, "disagree": 0}, "mean_difference": -1.9, "mean_absolute_difference_as_percent_of_the_mean_size": 3.3, "mean_absolute_difference_in_changes_between_members_as_percent_of_their_mean_size": 21.4}, "LDA against r²SCAN+rVV10": {"on_each_member's_sign": {"agree": 2, "disagree": 0}, "on_each_pair's_order": {"agree": 1, "disagree": 0}, "mean_difference": -19.9, "mean_absolute_difference_as_percent_of_the_mean_size": 12.3, "mean_absolute_difference_in_changes_between_members_as_percent_of_their_mean_size": 36.9}, "HSE06 against r²SCAN+rVV10": {"on_each_member's_sign": {"agree": 2, "disagree": 0}, "on_each_pair's_order": {"agree": 1, "disagree": 0}, "mean_difference": 48.7, "mean_absolute_difference_as_percent_of_the_mean_size": 30.1, "mean_absolute_difference_in_changes_between_members_as_percent_of_their_mean_size": 21.0}}}, {"quantity": "the polarisation that reverses by the tetragonal structure, in μC/cm²", "methods_and_checks": ["DFT, from structures that the learned potential PET-MAD proposed. Each semilocal functional has its own relaxations, and any other method is a single point on those of r²SCAN+rVV10. A film is a bulk cell, strained from its own composition's stress-free polar phase. The nearest checks against measurements follow, for r²SCAN+rVV10. The polarisation by the tetragonal route, against spontaneous ones inferred from Y-doped HfO2 films: 12% off on 3 values (mark 20%). This met our marks. That polarisation, against √3 times the remanent one of (111) HfO2 films with Ce, Y or Zr: 2.1 times as large on 5 values (mark 20%); the changes are 46% off; 2 of 2 go the right way. This missed our marks. A remanent value counts only the part of a film that is polar and switches."], "members": [{"member": "n = 0 (Zr32O64)", "r²SCAN+rVV10": 45.5, "r²SCAN": 42.7, "PBEsol": 46.5, "LDA": 50.2}, {"member": "n = 2 (Zr30Ge2O64)", "note": "The polar phase isn't kept in r²SCAN.", "r²SCAN+rVV10": 34.8, "PBEsol": 36.6, "LDA": 40.6}], "agreement": {"margin": 0.3, "all methods": {"on_each_member's_sign": {"agree": 2, "disagree": 0}, "on_each_pair's_order": {"agree": 1, "disagree": 0}}, "PBEsol against r²SCAN+rVV10": {"on_each_member's_sign": {"agree": 2, "disagree": 0}, "on_each_pair's_order": {"agree": 1, "disagree": 0}, "mean_difference": 1.4, "mean_absolute_difference_as_percent_of_the_mean_size": 3.5, "mean_absolute_difference_in_changes_between_members_as_percent_of_their_mean_size": 7.5}, "LDA against r²SCAN+rVV10": {"on_each_member's_sign": {"agree": 2, "disagree": 0}, "on_each_pair's_order": {"agree": 1, "disagree": 0}, "mean_difference": 5.25, "mean_absolute_difference_as_percent_of_the_mean_size": 13.1, "mean_absolute_difference_in_changes_between_members_as_percent_of_their_mean_size": 10.3}}}, {"quantity": "the polarisation that reverses across the cation planes, in μC/cm²", "methods_and_checks": ["DFT, from structures that the learned potential PET-MAD proposed. Each semilocal functional has its own relaxations, and any other method is a single point on those of r²SCAN+rVV10. A film is a bulk cell, strained from its own composition's stress-free polar phase. The nearest checks against measurements follow, for r²SCAN+rVV10. The polarisation by the tetragonal route, against spontaneous ones inferred from Y-doped HfO2 films: 12% off on 3 values (mark 20%). This met our marks. That polarisation, against √3 times the remanent one of (111) HfO2 films with Ce, Y or Zr: 2.1 times as large on 5 values (mark 20%); the changes are 46% off; 2 of 2 go the right way. This missed our marks. A remanent value counts only the part of a film that is polar and switches."], "members": [{"member": "n = 0 (Zr32O64)", "r²SCAN+rVV10": 70.0, "r²SCAN": 72.2, "PBEsol": 69.5, "LDA": 67.5}, {"member": "n = 2 (Zr30Ge2O64)", "note": "The polar phase isn't kept in r²SCAN.", "r²SCAN+rVV10": 80.9, "PBEsol": 79.8, "LDA": 77.8}], "agreement": {"margin": 0.3, "all methods": {"on_each_member's_sign": {"agree": 2, "disagree": 0}, "on_each_pair's_order": {"agree": 1, "disagree": 0}}, "PBEsol against r²SCAN+rVV10": {"on_each_member's_sign": {"agree": 2, "disagree": 0}, "on_each_pair's_order": {"agree": 1, "disagree": 0}, "mean_difference": -0.8, "mean_absolute_difference_as_percent_of_the_mean_size": 1.1, "mean_absolute_difference_in_changes_between_members_as_percent_of_their_mean_size": 5.5}, "LDA against r²SCAN+rVV10": {"on_each_member's_sign": {"agree": 2, "disagree": 0}, "on_each_pair's_order": {"agree": 1, "disagree": 0}, "mean_difference": -2.8, "mean_absolute_difference_as_percent_of_the_mean_size": 3.7, "mean_absolute_difference_in_changes_between_members_as_percent_of_their_mean_size": 5.5}}}]}